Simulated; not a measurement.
{"formula": "LaInO3", "space_group": "R-3c", "property": "lattice thermal conductivity", "of": {"temperature_K": 300}, "method": {"name": "harmonic phonons by finite displacements in r²SCAN", "program": "Our DFT code for the forces and phonopy 4.13 for the interpolation, with our own scripts for the force constants and sums", "known_error": "In our tests of r²SCAN, 11 of 136 crystals with a measured structure had an imaginary mode, and in 7 crystals whose lowest mode was at 20i to 73i cm⁻¹, VASP's lay within 9 cm⁻¹ of it."}, "notes": ["The remaining notes are on the crystal's structure and ground state.", "The gap in r²SCAN is typically 20 to 30% too narrow, by our tests."], "caution": "Some of these results are doubtful; see the notes after them.", "values": {"conductivity_W_per_m_K": null}, "structure": {"cell": {"a": 5.891, "c": 14.05}, "sites": [["La", "6a", 0, 0, 0.25], ["In", "6b", 0, 0, 0], ["O", "18e", 0.3977, 0, 0.25]], "relaxed_in": "r²SCAN", "starting_structure": "a guess, made by putting other elements into a known structure and scaling its cell"}, "ground_state": {"method": "r²SCAN", "program": "our DFT code", "energy_above_hull_meV_per_atom": 40, "magnetic_order": "none"}, "notes_on_the_results": {"notes": ["No conductivity was calculated, since the Boltzmann equation needs every phonon to be real.", "There are imaginary modes at 6 of the 8 wavevectors that were calculated. The lowest calculated mode is 80i cm⁻¹ at Γ. It has 58% of its kinetic energy on O and 37% on La, and moves the atoms mostly along c. O moves furthest. So the crystal would distort at 0 K, unless zero-point motion prevents it. Heat can make such a structure stable, which harmonic phonons can't show.", "The remaining notes are on the crystal's structure and ground state.", "The crystal lies 40 meV per atom above another structure of this formula, a measured one (COD 2013696) in space group Pnma."]}, "run_times": {"this_property": ["Our DFT code, r²SCAN single point, 30 runs: from 6 s (10 atoms, 4×4×4 k-mesh) to 22 s (20 atoms, 32 k-points) on 4 vCPUs (AMD EPYC), summing to 8.2 min.", "Our DFT code, r²SCAN single point, 33 runs (40 atoms, 16 k-points): 8 to 19 s each on 16 vCPUs (AMD EPYC), summing to 7.9 min.", "Our DFT code, r²SCAN DFPT permittivity and Born charges with their ground state (10 atoms, 4×4×4 k-mesh, further k-points of its own for the field's response): 16 s on 4 vCPUs (AMD EPYC).", "phonopy, phonon spectrum and thermal properties from given force constants (10 atoms): 3 s on 4 vCPUs (AMD EPYC).", "phonopy, phonon density of states from given force constants (10 atoms): 2 s on 4 vCPUs (AMD EPYC).", "Together these used 2.7 vCPU-hours."]}}